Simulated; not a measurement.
{"formula": "TlTmSnBr6", "space_group": "P312", "property": "band gap", "method": {"name": "HSE06, without phonons or spin–orbit coupling, but for the values that name the coupling", "program": "our DFT code", "known_error": "In our tests on ten halides of Tl or Pb, HSE06 without spin–orbit coupling missed the measured gap by 0.3 eV on average, either way."}, "notes": ["HSE06's band edges were sought on its k-mesh, at points where the ground state's bands lie at or near their edges, and where its own levels pointed to a narrower gap. So a place that symmetry doesn't fix is usually taken from those bands, and is only rough.", "Real 4f levels can lie within the gap, and absorb light below it.", "In our tests on five halides of Tl or Pb, HSE06's gap with the coupling was 0.4 to 1.0 eV narrower than the measured one.", "Coordinates of k are in the reciprocal axes of the conventional cell.", "The remaining notes are on the crystal's structure and ground state.", "Tm is calculated as trivalent, with its 4f electrons held in the core, so their moment and levels are left out. Its PAW file is pslibrary's, regenerated with an added f projector that was set by agreement with VASP.", "Tm's empty 4f level may really lie below the conduction band, and narrow the gap.", "The ground state's values with spin–orbit coupling are our DFT code's without it, plus the changes that VASP finds in r²SCAN, since our DFT code can't add it with our PAW files that hold 4f electrons in the core."], "caution": "The crystal's structure or ground state is in some doubt; see the notes after the results.", "structure": {"cell": {"a": 7.438, "c": 6.764}, "sites": [["Tl", "1a", 0, 0, 0], ["Tm", "1d", "1/3", "2/3", 0.5], ["Sn", "1f", "2/3", "1/3", 0.5], ["Br", "6l", 0.0212, 0.3791, 0.2619]], "relaxed_in": "r²SCAN+rVV10", "starting_structure": "a calculated one from the Alexandria database"}, "values": {"band_gap_eV": 3.92, "gap_type": "indirect", "valence_top_at": "Γ", "conduction_bottom_at": "near k = (0.65, −0.32, 0.05)", "least_direct_gap_eV": 3.99, "least_direct_gap_at": "Γ", "band_gap_with_spin_orbit_eV": 3.71, "least_direct_gap_with_spin_orbit_eV": 3.81}, "ground_state": {"method": "r²SCAN+rVV10", "program": "our DFT code", "energy_above_hull_meV_per_atom": 33, "band_gap_eV": 3.49, "band_gap_with_spin_orbit_eV": 3.28, "magnetic_order_without_4f_moments": "none"}, "notes_on_the_results": {"notes": ["The gap with spin–orbit coupling is HSE06's, less the 0.21 eV that the coupling takes from the gap in VASP's r²SCAN on this structure. That is only an estimate, and may be too wide, since VASP's band edges weren't searched for. The least direct gap with it is estimated in the same way. The coupling can't be added in our DFT code, since our PAW files with 4f electrons in the core are only scalar-relativistic.", "The remaining notes are on the crystal's structure and ground state.", "The ground state's band edges weren't searched for again with spin–orbit coupling, so its gap with that may be too wide."]}, "run_times": {"this_property": ["Our DFT code, HSE06 single point with band energies (9 atoms, 3×3×3 k-mesh, bands at 6 k-points): 2.0 min on 16 vCPUs (Intel Xeon)."]}}